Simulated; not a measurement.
{"formula": "VWMo3", "space_group": "Cmcm", "property": "plasma frequency and Fermi velocity", "method": {"name": "r²SCAN", "program": "The DFT code and BoltzTraP2 26.3.1", "known_error": "In our tests on 28 metals, its plasma frequencies missed the measured ones by 13% in the median and were mostly too high, most of all in the magnets Fe and FeSn, at 1.7 and 2.6 times the measured."}, "notes": ["BoltzTraP2 interpolated the bands from 4332 irreducible k-points. The sums over the Fermi surface are at 300 K, without spin–orbit coupling. The plasma frequency is Drude's, unscreened. All electrons are taken to have one mean free path λ, which isn't calculated. Correlations that make electrons heavier are left out."], "structure": {"cell": {"a": 4.415, "b": 15.594, "c": 4.415}, "sites": [["V", "4c", 0, 0.2496, 0.25], ["W", "4c", 0, 0.0518, 0.25], ["Mo", "4c", 0, 0.448, 0.25], ["Mo", "4c", 0, 0.652, 0.25], ["Mo", "4c", 0, 0.8481, 0.25]], "relaxed_in": "r²SCAN", "starting_structure": "a calculated one from the Alexandria database"}, "values": {"plasma_frequency_eV": 6.24, "rms_fermi_velocity_1e5_m_per_s": 7.16, "resistivity_times_mean_free_path_1e-16_ohm_m2": 9.94, "lowest_plasma_frequency_eV": 6.02, "highest_plasma_frequency_eV": 6.36, "resistivity_times_mean_free_path_along_best_axis_1e-16_ohm_m2": 9.86, "resistivity_times_mean_free_path_along_worst_axis_1e-16_ohm_m2": 10.0}, "ground_state": {"method": "r²SCAN", "program": "dft", "energy_above_hull_meV_per_atom": 7, "magnetic_order": "none"}, "notes_on_the_results": {"notes": ["The plasma frequency is 6.36 eV along c, 6.35 along a and 6.02 along b, with a root mean square of 6.24. On their own k-mesh, these sums have 0.44 states per eV and atom at the Fermi level.", "The resistivity times λ is 9.86 × 10⁻¹⁶ Ω m² along b, 9.96 along c and 10.0 along a, with a harmonic mean of 9.94."]}, "run_times": {"this_property": ["r²SCAN single point with band energies, 13 runs (10 atoms, 320 k-points): from 10 s (bands at 112 k-points) to 29 s (bands at 1,083 k-points) on 16 vCPUs (AMD EPYC), summing to 4.2 min.", "BoltzTraP2, band interpolation and Boltzmann transport, 4 runs (10 atoms, 9 bands): from 12 s (240 irreducible k-points) to 26 s (1,625 irreducible k-points) on 4 vCPUs (AMD EPYC), summing to 66 s.", "BoltzTraP2, band interpolation and Boltzmann transport (10 atoms, 9 bands, 4,332 irreducible k-points): 97 s on 32 vCPUs (AMD EPYC).", "Together these used 2.1 vCPU-hours."]}}